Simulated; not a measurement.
{"series": "Core levels after a step on hydroxylated wurtzite ZnO(0001), with 5.6 bridging OH per nm²: first a precursor of Sn binds at O–H and loses NMe₂ as HNMe₂; and in this step H₂O replaces the grafted group's NMe₂ with OH, releasing HNMe₂", "what_changes": "the rest of the precursor", "about": "These values are gathered from the members' own records, and the series may have further members that aren't given here. A pair of members is compared in the methods that have both. The methods disagree on it if two put it in opposite orders, each by more than any stated margin, and it's otherwise too close to tell if one is within that margin. Signs are counted likewise. A percentage is null where the mean size is within the margin. Agreement between methods doesn't show that they're right.", "quantities": [{"quantity": "Sn 3d5/2 binding energy from the clean face's vacuum level, in eV", "methods_and_checks": ["Plane-wave PAW DFT in VASP 6.6.1, as the difference of total energies with and without a core hole, corrected on a surface for the hole's periodic images. Each functional takes the same structure, which r²SCAN+rVV10 in our DFT code relaxed, mostly from a learned potential's proposal. Each element's binding energies are tied to one measured line, so the functionals' agreement on their size shows little, and it's their changes between members that test them. The runs have a frozen core, and on our test molecules r²SCAN's 2p shifts of Al, Si, P and S were on average 6 to 7% larger than all-electron PySCF's, by up to 0.6 eV, and some metals' were off by as large a share or more. A small shift whose initial- and final-state parts nearly cancel can be off by a larger one. A member with unlike atoms of an element gives the sort that its note names. Unless the quantity names an element, that atom can be of another element from one member to the next, as the one that binds comes first. Outside metals each face has its own zero, its vacuum level, so a change of binding energy between faces includes that of their potentials, and spectra wouldn't show it as it stands. Members can differ in their site and coverage, and their own records have the known errors."], "members": [{"member": "Sn(NMe₂)₄", "note": "3d5/2 of Sn in C4H13N2OSn, bonded to 2 N and O, and to 2 O of the surface; its own record has a doubt; its sort is unchecked against measurements", "r²SCAN": 489.29, "HSE06": 489.38, "PBEsol": 489.15}, {"member": "Sn(iPr)(NMe₂)₃", "note": "3d5/2 of Sn in C5H14NOSn, bonded to O, C and N, and to 2 O of the surface; its own record has a doubt; its sort is unchecked against measurements", "r²SCAN": 489.25, "HSE06": 489.31, "PBEsol": 489.13}, {"member": "Sn(tBu)(NMe₂)₃", "note": "3d5/2 of Sn in C6H16NOSn, bonded to C, O and N, and to 2 O of the surface; its own record has a doubt; its sort is unchecked against measurements", "r²SCAN": 489.24, "HSE06": 489.3, "PBEsol": 489.11}, {"member": "SnMe(NMe₂)₃", "note": "3d5/2 of Sn in C3H10NOSn, bonded to O, C and N, and to 2 O of the surface; its own record has a doubt; its sort is unchecked against measurements", "r²SCAN": 489.47, "HSE06": 489.53, "PBEsol": 489.32}], "agreement": {"margin": 0.1, "all methods": {"on_each_member's_sign": {"agree": 4, "disagree": 0}, "on_each_pair's_order": {"agree": 3, "disagree": 0, "too_close_to_tell": 3}}, "HSE06 against r²SCAN": {"on_each_member's_sign": {"agree": 4, "disagree": 0}, "on_each_pair's_order": {"agree": 3, "disagree": 0, "too_close_to_tell": 3}, "mean_difference": 0.0675, "mean_absolute_difference_as_percent_of_the_mean_size": 0.0, "mean_absolute_difference_in_changes_between_members_as_percent_of_their_mean_size": 12.3}, "PBEsol against r²SCAN": {"on_each_member's_sign": {"agree": 4, "disagree": 0}, "on_each_pair's_order": {"agree": 3, "disagree": 0, "too_close_to_tell": 3}, "mean_difference": -0.135, "mean_absolute_difference_as_percent_of_the_mean_size": 0.0, "mean_absolute_difference_in_changes_between_members_as_percent_of_their_mean_size": 13.7}}}, {"quantity": "O 1s binding energy from the clean face's vacuum level, in eV", "methods_and_checks": ["Plane-wave PAW DFT in VASP 6.6.1, as the difference of total energies with and without a core hole, corrected on a surface for the hole's periodic images. Each functional takes the same structure, which r²SCAN+rVV10 in our DFT code relaxed, mostly from a learned potential's proposal. Each element's binding energies are tied to one measured line, so the functionals' agreement on their size shows little, and it's their changes between members that test them. The runs have a frozen core, and on our test molecules r²SCAN's 2p shifts of Al, Si, P and S were on average 6 to 7% larger than all-electron PySCF's, by up to 0.6 eV, and some metals' were off by as large a share or more. A small shift whose initial- and final-state parts nearly cancel can be off by a larger one. A member with unlike atoms of an element gives the sort that its note names. Unless the quantity names an element, that atom can be of another element from one member to the next, as the one that binds comes first. Outside metals each face has its own zero, its vacuum level, so a change of binding energy between faces includes that of their potentials, and spectra wouldn't show it as it stands. Members can differ in their site and coverage, and their own records have the known errors."], "members": [{"member": "Sn(NMe₂)₄", "note": "1s of O in C4H13N2OSn, bonded to H and Sn, and to Zn of the surface; its own record has a doubt; its sort is unchecked against measurements", "r²SCAN": 534.22, "HSE06": 534.12, "PBEsol": 534.3}, {"member": "Sn(iPr)(NMe₂)₃", "note": "1s of O in C5H14NOSn, bonded to H and Sn, and to Zn of the surface; its own record has a doubt; its sort is unchecked against measurements", "r²SCAN": 534.49, "HSE06": 534.4, "PBEsol": 534.53}, {"member": "Sn(tBu)(NMe₂)₃", "note": "1s of O in C6H16NOSn, bonded to H and Sn, and to Zn of the surface; its own record has a doubt; its sort is unchecked against measurements", "r²SCAN": 534.13, "HSE06": 534.01, "PBEsol": 534.22}, {"member": "SnMe(NMe₂)₃", "note": "1s of O in C3H10NOSn, bonded to H and Sn, and to Zn of the surface; its own record has a doubt; its sort is unchecked against measurements", "r²SCAN": 534.66, "HSE06": 534.59, "PBEsol": 534.67}], "agreement": {"margin": 0.1, "all methods": {"on_each_member's_sign": {"agree": 4, "disagree": 0}, "on_each_pair's_order": {"agree": 5, "disagree": 0, "too_close_to_tell": 1}}, "HSE06 against r²SCAN": {"on_each_member's_sign": {"agree": 4, "disagree": 0}, "on_each_pair's_order": {"agree": 5, "disagree": 0, "too_close_to_tell": 1}, "mean_difference": -0.095, "mean_absolute_difference_as_percent_of_the_mean_size": 0.0, "mean_absolute_difference_in_changes_between_members_as_percent_of_their_mean_size": 8.6}, "PBEsol against r²SCAN": {"on_each_member's_sign": {"agree": 4, "disagree": 0}, "on_each_pair's_order": {"agree": 5, "disagree": 0, "too_close_to_tell": 1}, "mean_difference": 0.055, "mean_absolute_difference_as_percent_of_the_mean_size": 0.0, "mean_absolute_difference_in_changes_between_members_as_percent_of_their_mean_size": 15.1}}}, {"quantity": "N 1s binding energy from the clean face's vacuum level, in eV", "methods_and_checks": ["Plane-wave PAW DFT in VASP 6.6.1, as the difference of total energies with and without a core hole, corrected on a surface for the hole's periodic images. Each functional takes the same structure, which r²SCAN+rVV10 in our DFT code relaxed, mostly from a learned potential's proposal. Each element's binding energies are tied to one measured line, so the functionals' agreement on their size shows little, and it's their changes between members that test them. The runs have a frozen core, and on our test molecules r²SCAN's 2p shifts of Al, Si, P and S were on average 6 to 7% larger than all-electron PySCF's, by up to 0.6 eV, and some metals' were off by as large a share or more. A small shift whose initial- and final-state parts nearly cancel can be off by a larger one. A member with unlike atoms of an element gives the sort that its note names. Unless the quantity names an element, that atom can be of another element from one member to the next, as the one that binds comes first. Outside metals each face has its own zero, its vacuum level, so a change of binding energy between faces includes that of their potentials, and spectra wouldn't show it as it stands. Members can differ in their site and coverage, and their own records have the known errors."], "members": [{"member": "Sn(NMe₂)₄", "note": "1s of N in C4H13N2OSn, bonded to 2 C and Sn, and to Zn of the surface; its own record has a doubt; its sort is unchecked against measurements", "r²SCAN": 401.43, "HSE06": 401.44, "PBEsol": 401.64}, {"member": "Sn(iPr)(NMe₂)₃", "note": "1s of N in C5H14NOSn, bonded to 2 C and Sn, and to Zn of the surface; its own record has a doubt; its sort is unchecked against measurements", "r²SCAN": 401.43, "HSE06": 401.45, "PBEsol": 401.64}, {"member": "Sn(tBu)(NMe₂)₃", "note": "1s of N in C6H16NOSn, bonded to 2 C and Sn, and to Zn of the surface; its own record has a doubt; its sort is unchecked against measurements", "r²SCAN": 401.4, "HSE06": 401.42, "PBEsol": 401.6}, {"member": "SnMe(NMe₂)₃", "note": "1s of N in C3H10NOSn, bonded to 2 C and Sn, and to Zn of the surface; its own record has a doubt; its sort is unchecked against measurements", "r²SCAN": 401.77, "HSE06": 401.8, "PBEsol": 401.95}], "agreement": {"margin": 0.1, "all methods": {"on_each_member's_sign": {"agree": 4, "disagree": 0}, "on_each_pair's_order": {"agree": 3, "disagree": 0, "too_close_to_tell": 3}}, "HSE06 against r²SCAN": {"on_each_member's_sign": {"agree": 4, "disagree": 0}, "on_each_pair's_order": {"agree": 3, "disagree": 0, "too_close_to_tell": 3}, "mean_difference": 0.02, "mean_absolute_difference_as_percent_of_the_mean_size": 0.0, "mean_absolute_difference_in_changes_between_members_as_percent_of_their_mean_size": 5.4}, "PBEsol against r²SCAN": {"on_each_member's_sign": {"agree": 4, "disagree": 0}, "on_each_pair's_order": {"agree": 3, "disagree": 0, "too_close_to_tell": 3}, "mean_difference": 0.2, "mean_absolute_difference_as_percent_of_the_mean_size": 0.0, "mean_absolute_difference_in_changes_between_members_as_percent_of_their_mean_size": 9.0}}}, {"quantity": "C 1s binding energy from the clean face's vacuum level, in eV", "methods_and_checks": ["Plane-wave PAW DFT in VASP 6.6.1, as the difference of total energies with and without a core hole, corrected on a surface for the hole's periodic images. Each functional takes the same structure, which r²SCAN+rVV10 in our DFT code relaxed, mostly from a learned potential's proposal. Each element's binding energies are tied to one measured line, so the functionals' agreement on their size shows little, and it's their changes between members that test them. The runs have a frozen core, and on our test molecules r²SCAN's 2p shifts of Al, Si, P and S were on average 6 to 7% larger than all-electron PySCF's, by up to 0.6 eV, and some metals' were off by as large a share or more. A small shift whose initial- and final-state parts nearly cancel can be off by a larger one. A member with unlike atoms of an element gives the sort that its note names. Unless the quantity names an element, that atom can be of another element from one member to the next, as the one that binds comes first. Outside metals each face has its own zero, its vacuum level, so a change of binding energy between faces includes that of their potentials, and spectra wouldn't show it as it stands. Members can differ in their site and coverage, and their own records have the known errors."], "members": [{"member": "Sn(NMe₂)₄", "note": "1s of C in C4H13N2OSn, bonded to 3 H and N; its own record has a doubt; its sort is unchecked against measurements", "r²SCAN": 288.73, "HSE06": 288.72, "PBEsol": 288.76}, {"member": "Sn(iPr)(NMe₂)₃", "note": "1s of C in C5H14NOSn, bonded to 3 H and N; its own record has a doubt; its sort is unchecked against measurements", "r²SCAN": 288.63, "HSE06": 288.64, "PBEsol": 288.62}, {"member": "Sn(tBu)(NMe₂)₃", "note": "1s of C in C6H16NOSn, bonded to 3 H and N; its own record has a doubt; its sort is unchecked against measurements", "r²SCAN": 288.56, "HSE06": 288.57, "PBEsol": 288.54}, {"member": "SnMe(NMe₂)₃", "note": "1s of C in C3H10NOSn, bonded to 3 H and N; its own record has a doubt; its sort is unchecked against measurements", "r²SCAN": 288.96, "HSE06": 288.98, "PBEsol": 288.91}], "agreement": {"margin": 0.1, "all methods": {"on_each_member's_sign": {"agree": 4, "disagree": 0}, "on_each_pair's_order": {"agree": 4, "disagree": 0, "too_close_to_tell": 2}}, "HSE06 against r²SCAN": {"on_each_member's_sign": {"agree": 4, "disagree": 0}, "on_each_pair's_order": {"agree": 4, "disagree": 0, "too_close_to_tell": 2}, "mean_difference": 0.0075, "mean_absolute_difference_as_percent_of_the_mean_size": 0.0, "mean_absolute_difference_in_changes_between_members_as_percent_of_their_mean_size": 6.9}, "PBEsol against r²SCAN": {"on_each_member's_sign": {"agree": 4, "disagree": 0}, "on_each_pair's_order": {"agree": 4, "disagree": 0, "too_close_to_tell": 2}, "mean_difference": -0.0125, "mean_absolute_difference_as_percent_of_the_mean_size": 0.0, "mean_absolute_difference_in_changes_between_members_as_percent_of_their_mean_size": 19.2}}}, {"quantity": "shift from the substrate's own line, of a surface atom that the species has changed, in eV", "methods_and_checks": ["Plane-wave PAW DFT in VASP 6.6.1, as the difference of total energies with and without a core hole, corrected on a surface for the hole's periodic images. Each functional takes the same structure, which r²SCAN+rVV10 in our DFT code relaxed, mostly from a learned potential's proposal. Each element's binding energies are tied to one measured line, so the functionals' agreement on their size shows little, and it's their changes between members that test them. The runs have a frozen core, and on our test molecules r²SCAN's 2p shifts of Al, Si, P and S were on average 6 to 7% larger than all-electron PySCF's, by up to 0.6 eV, and some metals' were off by as large a share or more. A small shift whose initial- and final-state parts nearly cancel can be off by a larger one. A member with unlike atoms of an element gives the sort that its note names. Unless the quantity names an element, that atom can be of another element from one member to the next, as the one that binds comes first. Outside metals each face has its own zero, its vacuum level, so a change of binding energy between faces includes that of their potentials, and spectra wouldn't show it as it stands. Members can differ in their site and coverage, and their own records have the known errors."], "members": [{"member": "Sn(NMe₂)₄", "note": "1s of surface O bonded to Zn, and to Sn of the species; its own record has a doubt; its sort is unchecked against measurements. Its polar slab has a field that, by a PBEsol test of one ending, lowers the top's lines against the substrate's own by roughly 0.2 eV, which can be most of a shift.", "r²SCAN": -1.08, "HSE06": -1.02, "PBEsol": -1.1}, {"member": "Sn(iPr)(NMe₂)₃", "note": "1s of surface O bonded to Zn, and to Sn of the species; its own record has a doubt; its sort is unchecked against measurements. Its polar slab has a field that, by a PBEsol test of one ending, lowers the top's lines against the substrate's own by roughly 0.2 eV, which can be most of a shift.", "r²SCAN": -1.11, "HSE06": -1.07, "PBEsol": -1.12}, {"member": "Sn(tBu)(NMe₂)₃", "note": "1s of surface O bonded to Zn, and to Sn of the species; its own record has a doubt; its sort is unchecked against measurements. Its polar slab has a field that, by a PBEsol test of one ending, lowers the top's lines against the substrate's own by roughly 0.2 eV, which can be most of a shift.", "r²SCAN": -1.1, "HSE06": -1.06, "PBEsol": -1.11}, {"member": "SnMe(NMe₂)₃", "note": "1s of surface O bonded to Zn, and to Sn of the species; its own record has a doubt; its sort is unchecked against measurements. Its polar slab has a field that, by a PBEsol test of one ending, lowers the top's lines against the substrate's own by roughly 0.2 eV, which can be most of a shift.", "r²SCAN": -1.2, "HSE06": -1.15, "PBEsol": -1.23}], "agreement": {"margin": 0.1, "all methods": {"on_each_member's_sign": {"agree": 4, "disagree": 0}, "on_each_pair's_order": {"agree": 1, "disagree": 0, "too_close_to_tell": 5}}, "HSE06 against r²SCAN": {"on_each_member's_sign": {"agree": 4, "disagree": 0}, "on_each_pair's_order": {"agree": 1, "disagree": 0, "too_close_to_tell": 5}, "mean_difference": 0.0475, "mean_absolute_difference_as_percent_of_the_mean_size": 4.2, "mean_absolute_difference_in_changes_between_members_as_percent_of_their_mean_size": null}, "PBEsol against r²SCAN": {"on_each_member's_sign": {"agree": 4, "disagree": 0}, "on_each_pair's_order": {"agree": 1, "disagree": 0, "too_close_to_tell": 5}, "mean_difference": -0.0175, "mean_absolute_difference_as_percent_of_the_mean_size": 1.6, "mean_absolute_difference_in_changes_between_members_as_percent_of_their_mean_size": null}}}]}